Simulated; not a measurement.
{"formula": "AgVO3·H2O", "space_group": "Pnma", "property": "Bader charges", "method": {"name": "r²SCAN+rVV10, with Bader's analysis of the density", "program": "our DFT code", "known_error": "In our tests on over 100 crystals, our DFT code's and VASP's mean charges of an element differed by 0.01 e in the median, and by about 0.3 e at most, in perchlorates, where our DFT code's match a calculation with all the electrons."}, "notes": ["Sites are numbered by element in the order of the structure's list, and are given only where an element's atoms differ by 0.05 e or more.", "A Bader charge is not an oxidation state: in a salt it's usually smaller, and in an alloy it also counts how the atoms share the space.", "Our own script averages the atoms' charges, and gives any maximum of the density on a bond between two like atoms of a non-metal or metalloid to those atoms.", "The remaining notes are on the crystal's structure and ground state.", "r²SCAN+rVV10 puts Cu's and Ag's filled d levels too high, so such a compound's gap is typically 0.8 to 1.5 eV too narrow, and can close."], "structure": {"cell": {"a": 6.565, "b": 3.69, "c": 15.382}, "sites": [["Ag", "4c", 0.0862, 0.25, 0.0941], ["V", "4c", 0.3804, 0.25, 0.9387], ["O", "4c", 0.0842, 0.25, 0.4685], ["O", "4c", 0.1243, 0.25, 0.9453], ["O", "4c", 0.1994, 0.25, 0.2281], ["O", "4c", 0.4513, 0.25, 0.8372], ["H", "8d", 0.1427, 0.0449, 0.2607]], "relaxed_in": "r²SCAN+rVV10", "starting_structure": "a calculated one from the Materials Project"}, "values": {"mean_charges_e": {"Ag": 0.72, "V": 2.27, "O": -1.06, "H": 0.63}, "charges_of_unlike_sites_e": {"O1": -1.17, "O2": -0.97, "O3": -1.19, "O4": -0.92}, "mean_basin_volumes_Å3": {"Ag": 21.7, "V": 7.0, "O": 15.2, "H": 1.7}}, "ground_state": {"method": "r²SCAN+rVV10", "program": "our DFT code", "energy_above_hull_meV_per_atom": 57, "magnetic_order": "none"}, "run_times": {"this_property": ["Our DFT code, r²SCAN+rVV10 single point with Bader charges (32 atoms, 108 k-points): 18 s on 16 vCPUs (Intel Xeon)."]}}